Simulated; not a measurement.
{"material": "amorphous Hf₈₉La₁₁ oxynitride with 5% N", "nominal_atomic_percent": {"Hf": 30.72, "La": 3.8, "N": 3.27, "O": 62.21}, "how_its_cells_were_made": "The learned potential PET-MAD-S 1.6 cooled 6 melts of about 100 atoms (starting temperature 4400 to 4500 K) at 97 to 99 K/ps, with its pressure corrected to DFT's, to 45% of their starting temperature, and then to 300 K in a few ps. VASP, in r²SCAN+rVV10 without spin, then relaxed each glass's atoms and volume at 0 K. Springs kept the hot anions from pairing. So fast a quench leaves more disorder than a real glass has, and the composition may really crystallise or unmix.", "cell": "Number 6 of 6. One cell's values scatter about the glass's.", "atoms_in_the_cell": {"Hf": 31, "La": 3, "N": 3, "O": 62}, "structure": {"method": "A learned potential's quench, last relaxed in r²SCAN+rVV10 by our DFT code.", "cubic_cell_side_angstrom": 10.733, "positions_angstrom": {"Hf": [[5.27, 3.64, 9.23], [2.39, 1.08, 10.23], [2.99, 7.18, 4.96], [9.15, 0.42, 5.07], [0.51, 8.86, 10.69], [2.19, 3.13, 2.31], [0.37, 1.35, 7.55], [5.66, 9.9, 5.74], [2.43, 4.43, 7.13], [10.28, 3.73, 4.97], [5.24, 6.59, 1.86], [8.44, 5.81, 2.33], [7.94, 5.13, 7.59], [2.2, 10.73, 4.86], [0.88, 6.23, 1.99], [0.02, 6.39, 7.76], [8.66, 8.86, 7.56], [5.35, 2.15, 1.8], [7.89, 1.68, 7.71], [10.67, 8.24, 4.77], [7.48, 7.46, 4.63], [5.73, 9.73, 9.68], [8.14, 7.58, 10.48], [6.92, 9.78, 2.35], [3.63, 9.96, 1.8], [8.35, 2.52, 2.55], [8.57, 0.28, 10.61], [0.2, 0.58, 2.19], [4.22, 1.46, 7.19], [5.36, 6.96, 7.44], [2.63, 6.08, 10.02]], "La": [[5.3, 4.33, 4.69], [10.32, 3.5, 10.3], [2.58, 9.07, 7.93]], "N": [[7.24, 9.41, 0.35], [9.9, 6.82, 1.01], [8.81, 6.65, 8.58]], "O": [[9.38, 6.71, 4.15], [4.19, 0.48, 5.32], [0.93, 4.3, 3.44], [8.14, 3.52, 8.68], [4.17, 5.81, 0.48], [7.13, 0.32, 9.03], [4.95, 10.25, 7.74], [0.38, 0.51, 5.7], [2.35, 0.61, 7.11], [3.82, 7.25, 8.76], [9.55, 1.64, 1.09], [1.08, 5.02, 8.79], [3.04, 9.34, 3.58], [7.85, 8.0, 2.64], [9.9, 9.92, 1.06], [10.01, 1.96, 3.72], [6.51, 2.75, 3.34], [1.77, 8.83, 5.68], [6.0, 2.55, 7.56], [3.5, 4.53, 8.88], [9.18, 2.3, 6.19], [5.21, 0.19, 2.56], [1.88, 1.35, 3.37], [1.12, 10.37, 9.34], [0.11, 9.91, 3.69], [9.36, 9.11, 9.5], [1.53, 6.13, 6.29], [8.19, 0.32, 3.27], [6.48, 8.02, 9.02], [1.66, 10.24, 1.12], [6.62, 5.91, 3.37], [1.13, 7.56, 9.15], [7.14, 0.52, 5.99], [6.08, 8.87, 4.11], [9.68, 5.06, 6.51], [7.12, 1.24, 1.09], [3.8, 10.07, 10.3], [4.03, 1.88, 9.17], [1.15, 2.1, 0.89], [9.56, 1.5, 9.11], [6.06, 5.34, 8.44], [9.29, 10.72, 7.25], [0.94, 3.15, 6.46], [5.72, 3.41, 0.32], [4.29, 8.27, 6.14], [3.68, 3.13, 6.24], [8.72, 4.2, 3.8], [3.52, 1.46, 1.19], [1.68, 4.74, 0.86], [1.91, 7.5, 0.84], [3.99, 5.74, 6.26], [6.87, 8.34, 6.6], [7.04, 6.28, 0.8], [4.98, 8.5, 1.51], [4.04, 3.51, 2.81], [6.81, 5.91, 6.01], [4.03, 6.31, 3.51], [1.3, 7.15, 3.71], [8.78, 9.07, 5.22], [10.38, 8.15, 6.85], [8.74, 4.09, 1.28], [1.38, 2.34, 9.0]]}}, "density": {"method": "The volume that VASP's r²SCAN+rVV10 gave after the learned potential's quench.", "known_error": "It was 4% from the measured density (root mean square) in 45 oxide glasses and dense films.", "g_per_cm3": 9.38}, "thermal_conductivity": {"method": "Calculated by the harmonic theory of Allen and Feldman, in r²SCAN+rVV10 without spin, by our plane-wave PAW DFT code. That relaxed the cell's atoms again at its volume, to 0.003 eV/Å, and found its force constants by perturbation theory, at 500 eV and Γ. They were interpolated to 4×4×4 wavevectors, with the long-ranged forces of the Born charges. A mode's diffusivity sums its couplings to the others by the heat flux, and we gave that sum's delta function a Gaussian's standard deviation of 1.1 meV, which is four spacings of the lower half of the modes. The modes have Bose–Einstein statistics, and the structure is frozen at every temperature. Anharmonicity, the long free paths of sound waves, any electrons' heat and a film's interfaces are left out.", "known_error": "It usually reads low, and it failed its check on films. For about 55 bulk oxide glasses at room temperature, it gave a median 0.8 of the measured value, and 0.65 to 1.1 for eight in ten. About a quarter of those were measured as diffusivities, which we multiplied by our own heat capacities. For 19 oxide and nitride films the median was 0.8 too, but that range was 0.5 to 1.6, and it predicted the changes between one laboratory's films no better than assuming none. In–Zn and In–Ga–Zn oxides read 0.45 to 0.75, and no oxide of Hf or Zr could be checked. Other temperatures are nearly unchecked, and the cold values can be much lower still, as Si₃N₄'s was at 100 K.", "cautions": ["Some of these results are doubtful; see the notes after them."], "at_300_k_w_per_m_k": 0.841, "along_x_y_and_z_at_300_k_w_per_m_k": [0.87, 0.816, 0.836], "by_temperature_w_per_m_k": {"100 K": 0.411, "150 K": 0.568, "200 K": 0.689, "250 K": 0.777, "300 K": 0.841, "400 K": 0.92, "500 K": 0.964, "600 K": 0.991}, "notes_on_the_results": {"cautions": ["In this cell, the Bragg reflections are near or over our limit for a glass, so there may be some crystalline order."]}}, "dielectric_response": {"method": "Perturbation theory in r²SCAN+rVV10 by our DFT code, on a shifted 2×2×2 mesh, with the ions' part from the harmonic modes at Γ. One soft mode can dominate that part in a cell.", "known_error": "These weren't themselves checked against measurements. In 356 oxide cells both constants were a median 2% above those of a method in VASP, whose static constant erred by about 25% against measured oxides. That one was 1.6 to 1.8 times too high for five of nine films with much La or Zr, and only 0.4 to 0.6 of the four highest measured constants, those of Nb₂O₅, SrTa₂O₆, LaLuO₃ and a bismuth borate.", "electronic_dielectric_constant": 4.57, "static_dielectric_constant": 21.6, "mean_born_charges_e": {"Hf": 4.95, "La": 4.38, "N": -3.04, "O": -2.54}}, "run_times": ["r²SCAN+rVV10 relaxation, perturbation theory with a field and Allen–Feldman sums in our DFT code (99 atoms): 1,007 s on 16 vCPUs (AMD EPYC)."]}